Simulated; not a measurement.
{"formula": "HfCrB4", "space_group": "Cmmm", "property": "Bader charges", "method": {"name": "r²SCAN, with Bader's analysis of the density", "program": "our DFT code", "known_error": "In our tests on over 100 crystals, our DFT code's and VASP's mean charges of an element differed by 0.01 e in the median, and by about 0.3 e at most, in perchlorates, where our DFT code's match a calculation with all the electrons."}, "notes": ["Sites are numbered by element in the order of the structure's list, and are given only where an element's atoms differ by 0.05 e or more.", "A Bader charge is not an oxidation state: in a salt it's usually smaller, and in an alloy it also counts how the atoms share the space.", "Our own script averages the atoms' charges, and gives any maximum of the density on a bond between two like atoms of a non-metal or metalloid to those atoms.", "Electrons between the atoms, as in an electride, count as an atom's unless the density has a maximum there.", "The values leave out spin–orbit coupling.", "The remaining notes are on the crystal's structure and ground state.", "r²SCAN puts the magnetic metals Cr, Fe and Co too low in energy beside many of their compounds, so one that has been made can seem unstable, most of all where that element is among its competing phases.", "r²SCAN can give a metal moments that are too large, or that the real one lacks, and can choose the wrong order."], "values": {"mean_charges_e": {"Hf": 1.89, "Cr": 0.86, "B": -0.69}, "charges_of_unlike_sites_e": {"B1": -0.73, "B2": -0.76, "B3": -0.63}, "mean_basin_volumes_Å3": {"Hf": 11.5, "Cr": 8.7, "B": 8.3}}, "structure": {"cell": {"a": 7.142, "b": 9.133, "c": 3.266}, "sites": [["Hf", "4i", 0, 0.1987, 0], ["Cr", "4g", 0.3275, 0, 0], ["B", "4h", 0.1203, 0, 0.5], ["B", "4j", 0, 0.4058, 0.5], ["B", "8q", 0.2248, 0.3409, 0.5]], "relaxed_in": "r²SCAN", "starting_structure": "a calculated one, made by putting other elements into a structure from the Materials Project or the Crystallography Open Database and relaxing it with the learned potential PET-OMat"}, "ground_state": {"method": "r²SCAN", "program": "our DFT code", "energy_above_hull_meV_per_atom": 22, "magnetic_order": "antiferromagnetic"}, "run_times": {"this_property": ["Our DFT code, r²SCAN single point with Bader charges (24 atoms, 400 k-points, spin-polarised): 47 s on 16 vCPUs (AMD EPYC)."]}}